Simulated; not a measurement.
{"formula": "Rb3Ba2PaS6", "space_group": "C2/m", "property": "effective masses", "method": {"name": "r²SCAN+rVV10 without spin–orbit coupling or phonons, as the bare bands' conductivity masses, averaged over each edge's carriers at 300 K", "program": "The DFT code and BoltzTraP2 26.3.1"}, "notes": ["A carrier's mass is the harmonic mean over directions.", "The distance to the next band is the least at one k-point, among the states within 0.1 eV of the edge.", "A density-of-states mass gives the effective density of states at 300 K, and can lie under the conductivity mass where a band isn't parabolic.", "Values are capped at 50 mₑ. A heavier mass is only rough, and the interpolation's noise can make it far too light.", "In reality an actinide's 5f bands are much changed by spin–orbit coupling and by correlation, which are left out, so the figures for any edge that is made of them are only a rough guide.", "Coordinates of k are in the reciprocal axes of the conventional cell.", "The remaining notes are on the crystal's structure and ground state.", "Few compounds of Pa have been made, so a missing competing phase is likelier than usual.", "The gap in r²SCAN+rVV10 is typically 20 to 30% too narrow, by our tests.", "With spin–orbit coupling a gap in r²SCAN+rVV10 is usually too narrow, so it needn't be nearer the real one than the gap without."], "caution": "Some of these results are doubtful; see the notes after them.", "values": {"electron_mass_mₑ": "over 50", "electron_masses_by_direction_mₑ": {"along b": 43, "along a": 45, "normal to the ab plane": "over 50"}, "electron_density_of_states_mass_mₑ": 19, "effective_density_of_conduction_states_at_300_K_per_cm3": 2.1e+21, "conduction_bottom_at": "zone-boundary point k = (0, 1, 0.5)", "distance_to_the_next_conduction_band_eV": 0.16, "hole_mass_mₑ": 2.6, "hole_masses_by_direction_mₑ": {"at 3° from a": 1.7, "along b": 2.1, "at 3° from the normal to the ab plane": 14}, "hole_density_of_states_mass_mₑ": 7.1, "effective_density_of_valence_states_at_300_K_per_cm3": 4.8e+20, "valence_top_at": "zone-boundary point k = (0.5, 0.5, −0.5)", "distance_to_the_next_valence_band_eV": 0.08}, "structure": {"cell": {"a": 7.67, "b": 13.24, "c": 7.943, "beta": 108.9}, "sites": [["Rb", "2a", 0, 0, 0], ["Rb", "4g", 0, 0.3277, 0], ["Ba", "4h", 0, 0.166, 0.5], ["Pa", "2d", 0, 0.5, 0.5], ["S", "4i", 0.2816, 0, 0.7033], ["S", "8j", 0.2123, 0.3554, 0.703]], "relaxed_in": "r²SCAN+rVV10", "starting_structure": "a calculated one from the Alexandria database"}, "ground_state": {"method": "r²SCAN+rVV10", "program": "dft", "energy_above_hull_meV_per_atom": 0, "magnetic_order": "none"}, "notes_on_the_results": {"notes": ["Electrons, whose edge lies at the zone-boundary point k = (0, 1, 0.5): 43.4 mₑ along b, 45.0 along a and 160 normal to the ab plane, with a harmonic mean of 58. Their density-of-states mass, with all bands and valleys, is 19.2 mₑ. At the edge's own wavevector, the next band lies 0.32 eV higher. Among the states within 0.1 eV of the edge, that vertical distance falls to about 0.16 eV.", "The valence band comes within 0.02 eV of its top at the zone-boundary point k = (0, 1, 0.5) too."], "on_the_method": {"known_error": "We have no test on bands as narrow as its electrons', whose masses depend strongly on the functional, and whose real carriers often hop as small polarons."}}, "run_times": {"this_property": ["r²SCAN+rVV10 single point with band energies, 5 runs (12 atoms, 3×3×3 k-mesh): from 11 s (bands at 52 k-points) to 29 s (bands at 320 k-points) on 16 vCPUs (Intel Xeon), summing to 1.7 min.", "BoltzTraP2, band interpolation and Boltzmann transport (12 atoms, 11 bands, 571 irreducible k-points): 7 s on 4 vCPUs (AMD EPYC).", "Together these used 27 vCPU-minutes."]}}